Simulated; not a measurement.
{"material": "amorphous Hf₃₁Zr₂₉La₂₁Ti₁₉ oxide", "nominal_atomic_percent": {"Hf": 10.71, "La": 7.25, "O": 65.46, "Ti": 6.56, "Zr": 10.02}, "how_its_cells_were_made": "The learned potential PET-MAD-S 1.6 cooled 6 melts of about 100 atoms (starting temperature 4300 to 4500 K) at 94 to 99 K/ps, with its pressure corrected to DFT's, to 45% of their starting temperature, and then to 300 K in a few ps. VASP, in r²SCAN+rVV10 without spin, then relaxed each glass's atoms and volume at 0 K. Springs kept the hot anions from pairing. So fast a quench leaves more disorder than a real glass has, and the composition may really crystallise or unmix.", "cells": 6, "density": {"method": "The volume that VASP's r²SCAN+rVV10 gave after the learned potential's quench.", "known_error": "It was 4% from the measured density (root mean square) in 45 oxide glasses and dense films.", "g_per_cm3": 6.64}, "thermal_conductivity": {"method": "Calculated by the harmonic theory of Allen and Feldman, in r²SCAN+rVV10 without spin, by our plane-wave PAW DFT code. That relaxed each cell's atoms again at its volume, to 0.003 eV/Å, and found its force constants by perturbation theory, at 500 eV and Γ. They were interpolated to 4×4×4 wavevectors, with the long-ranged forces of the Born charges. A mode's diffusivity sums its couplings to the others by the heat flux, and we gave that sum's delta function a Gaussian's standard deviation of 1 to 1.1 meV, which is four spacings of the lower half of the modes. The modes have Bose–Einstein statistics, and the structure is frozen at every temperature. Anharmonicity, the long free paths of sound waves, any electrons' heat and a film's interfaces are left out.", "known_error": "It usually reads low, and it failed its check on films. For about 55 bulk oxide glasses at room temperature, it gave a median 0.8 of the measured value, and 0.65 to 1.1 for eight in ten. About a quarter of those were measured as diffusivities, which we multiplied by our own heat capacities. For 19 oxide and nitride films the median was 0.8 too, but that range was 0.5 to 1.6, and it predicted the changes between one laboratory's films no better than assuming none. In–Zn and In–Ga–Zn oxides read 0.45 to 0.75, and no oxide of Hf or Zr could be checked. Other temperatures are nearly unchecked, and the cold values can be much lower still, as Si₃N₄'s was at 100 K.", "numerical_tests": "In tests on three to fourteen oxide cells each, other k-points, a higher cutoff or HSE06 moved the value at 300 K by under 2%. Twice the atoms moved Al₂O₃'s by 2%, and SiO₂'s by −1 ± 8%. VASP's force constants, with our own sum, agreed within 3% in two cells.", "at_300_k_w_per_m_k": 0.848, "its_standard_error_over_the_cells": 0.02, "by_cell_at_300_k_w_per_m_k": {"1": 0.868, "2": 0.924, "3": 0.877, "4": 0.759, "5": 0.841, "6": 0.821}, "thermal_diffusivity_at_300_k_mm2_per_s": 0.347, "by_temperature_w_per_m_k": {"100 K": 0.412, "150 K": 0.577, "200 K": 0.7, "250 K": 0.787, "300 K": 0.848, "400 K": 0.925, "500 K": 0.966, "600 K": 0.991}}, "minimum_thermal_conductivity": {"method": "Cahill and Pohl's formula, for comparison, with the speeds of sound from Voigt's averages of VASP's r²SCAN+rVV10 elastic constants. For those a learned potential proposed how the ions follow a strain.", "known_error": "For about 75 oxides and nitrides, the value at 300 K was a median 1.0 times the measured one, and 0.7 to 1.6 for eight in ten. Such cells' Young's moduli average about a fifth under the measured ones, so the speeds are probably a tenth low.", "longitudinal_and_transverse_speeds_km_per_s": [5.21, 2.67], "at_300_k_w_per_m_k": 0.94, "at_high_temperature_w_per_m_k": 1.1}, "thermodynamics": {"method": "Our harmonic sums over the same r²SCAN+rVV10 modes of our DFT code, at constant volume.", "known_error": "They weren't checked against measurements. They leave out anharmonicity, expansion, the glass transition and the configurational entropy.", "heat_capacity_j_per_g_k": {"100 K": 0.154, "150 K": 0.232, "200 K": 0.292, "250 K": 0.336, "300 K": 0.368, "400 K": 0.409, "500 K": 0.431, "600 K": 0.445}, "vibrational_entropy_at_300_k_j_per_k_and_mole_of_atoms": 20.4, "zero_point_energy_mev_per_atom": 65.9}, "vibrations": {"method": "Our sums over the same harmonic r²SCAN+rVV10 modes and Allen–Feldman diffusivities of our DFT code, with the cells pooled. A participation ratio is 1 where all atoms share a mode's energy equally.", "known_error": "They weren't checked against measurements. In four cells of various glasses, VASP's wavenumbers agreed within about 5 cm⁻¹ (root mean square). So small a cell describes the lowest band poorly, and overstates a localised mode's participation ratio.", "columns": ["per cent of the modes", "their mean diffusivity in mm²/s", "per cent of the conductivity at 300 K", "their mean participation ratio at Γ", "per cent of the infrared intensity at Γ, by the Born charges of every cell"], "by_wavenumber_per_cm": {"0 to 50": [1.8, 0.836, 5.5, 0.16, 0.2], "50 to 100": [7.8, 0.48, 13.9, 0.21, 1.2], "100 to 150": [9.7, 0.401, 14.2, 0.27, 2.3], "150 to 200": [9.1, 0.349, 11.2, 0.37, 5.5], "200 to 250": [8.7, 0.308, 9.1, 0.4, 6.9], "250 to 300": [8.2, 0.301, 8.1, 0.4, 11.3], "300 to 350": [7.8, 0.307, 7.3, 0.39, 13.2], "350 to 400": [7.2, 0.319, 6.6, 0.38, 13.0], "400 to 450": [7.1, 0.307, 5.9, 0.36, 11.5], "450 to 500": [7.1, 0.294, 5.2, 0.34, 10.0], "500 to 550": [6.3, 0.294, 4.2, 0.3, 7.6], "550 to 600": [5.5, 0.294, 3.3, 0.31, 7.4], "600 to 650": [3.4, 0.3, 1.9, 0.27, 3.6], "650 to 700": [3.2, 0.268, 1.4, 0.28, 2.4], "700 to 750": [3.4, 0.243, 1.2, 0.23, 1.9], "750 to 800": [2.4, 0.173, 0.6, 0.15, 1.2], "800 to 850": [1.0, 0.089, 0.1, 0.06, 0.7], "850 to 900": [0.2, 0.05, 0.0, 0.05, 0.2]}}, "dielectric_response": {"method": "Perturbation theory in r²SCAN+rVV10 by our DFT code, on a shifted 2×2×2 mesh, with the ions' part from the harmonic modes at Γ. One soft mode can dominate that part in a cell, so these are medians over every cell.", "known_error": "These weren't themselves checked against measurements. In 356 oxide cells both constants were a median 2% above those of a method in VASP, whose static constant erred by about 25% against measured oxides. That one was 1.6 to 1.8 times too high for five of nine films with much La or Zr, and only 0.4 to 0.6 of the four highest measured constants, those of Nb₂O₅, SrTa₂O₆, LaLuO₃ and a bismuth borate.", "electronic_dielectric_constant": 4.57, "static_dielectric_constant": 24.7, "mean_born_charges_e": {"Hf": 5.05, "La": 4.34, "O": -2.56, "Ti": 4.69, "Zr": 5.13}}, "run_times": ["r²SCAN+rVV10 relaxation, perturbation theory with a field and Allen–Feldman sums in our DFT code, 6 runs (96 to 104 atoms): 650 to 776 s each on 16 vCPUs (AMD EPYC)."]}